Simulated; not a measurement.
{"material": "amorphous Y₇₁Si₂₉ oxynitride with 5% N", "family": "amorphous high-κ oxides", "design": {"base": "Y", "second": "Si", "second_percent": 29, "third": null, "third_percent": 0, "fourth": null, "fourth_percent": 0, "nitrogen": 5}, "nominal_atomic_percent": {"N": 3.08, "O": 58.53, "Si": 11.13, "Y": 27.26}, "method": "One cell of this glass, which learned potentials quenched from the melt and DFT then relaxed. One cell's values scatter about the glass's. Springs kept the hot anions from pairing. So fast a quench leaves more disorder than a real glass has, and the composition may really crystallise or unmix. VASP then calculated the cells in r²SCAN+rVV10 at one k-point, without spin. A cell counts as relaxed if no force is over 0.15 eV/Å. A learned potential proposes how the ions follow a strain or a field, and directions in which it slides are pinned. That can leave one cell's modulus a fifth too high. The moduli are Voigt's averages, an upper bound. Neighbours are counted within 1.32 times the cation's usual distance to its three nearest anions, and their means are over the cations. The mean bond length averages each kind of bond's median. The formation energy is from the elements' crystals and molecules, whose runs had their own cutoff and k-meshes, with no correction. The electrons' responses are plain r²SCAN's. The spectrum is of independent electrons on a finer mesh, with the empty bands raised by HSE06's shift. Tauc's line is fitted where α is 30,000 to 200,000 per cm, and no gap is given where it ends well below the cells' lowest transitions. The index is at 633 nm, from ε∞ in a finite field, with that spectrum's dispersion.", "check_against_measurements": {"summary": "Against measurements on dense films and bulk glasses of oxides and oxynitrides, this method's mean error, and its root-mean-square error in a change, were: density 1% low and 5% (45 cases); Young's modulus 18% low and 21% (29 cases); index 1% high and 3% (34 cases); dielectric constant κ 3% low and 37% (76 cases); Tauc gap 13% low and 23% (31 cases, and 1 with no value). Over amorphous materials of all sorts, they were 1% high and 2% for 50 bond lengths, and 1% high and 13% for 53 coordination numbers. No formation energy or thermal conductivity was compared.", "properties": {"density": {"bar": "met", "least_change_taken_as_resolved": "12%"}, "Young's modulus": {"bar": "missed, with an error in a change of 21% (23% among films), against a bar of 11% and 64% for predicting no change", "least_change_taken_as_resolved": "26%"}, "refractive index": {"bar": "missed, with an error in a change of 4.1% among films, against a bar of 3.5% and 19% for predicting no change", "least_change_taken_as_resolved": "7%"}, "dielectric constant κ": {"bar": "missed, with an error in a change of 37% (45% among films), against a bar of 15% and 90% for predicting no change", "least_change_taken_as_resolved": "57%"}, "Tauc gap": {"bar": "missed, with an error in a change of 23%, against a bar of 9% and 39% for predicting no change", "least_change_taken_as_resolved": "26%"}, "mean bond length": {"bar": "missed, with an error in a change of 2.7% among films, against a bar of 2% and 22% for predicting no change", "least_change_taken_as_resolved": "4%"}, "mean coordination number": {"bar": "missed, with an error in a change of 13% (15% among films), against a bar of 10% and 69% for predicting no change", "least_change_taken_as_resolved": "17%"}}}, "atoms_in_the_cell": {"N": 3, "O": 58, "Si": 11, "Y": 27}, "density_g_per_cm3": 4.411, "youngs_modulus_gpa": 99.764, "mean_coordination": 5.579, "mean_bond_length_angstrom": 2.168, "formation_energy_ev_per_atom": -3.521, "static_dielectric_constant": 13.505, "refractive_index": 1.865, "tauc_gap_ev": 5.497, "bulk_modulus_gpa": 90.893, "shear_modulus_gpa": 37.874, "electronic_dielectric_constant": 3.391, "hse06_gap_between_levels_at_gamma_ev": 4.712, "failures": [], "structure_from_the_learned_potential": {"cubic_cell_side_angstrom": 11.173, "positions_angstrom": {"N": [[8.563, 2.188, 5.04], [7.121, 2.708, 7.354], [2.241, 4.438, 8.22]], "O": [[3.567, 10.646, 4.61], [2.56, 3.254, 5.795], [0.552, 1.106, 10.111], [0.903, 9.725, 1.849], [5.759, 2.045, 10.801], [11.099, 7.678, 6.627], [5.585, 5.127, 7.264], [8.95, 9.365, 4.996], [5.99, 10.057, 7.855], [6.791, 7.633, 5.461], [2.591, 7.026, 5.78], [10.021, 6.808, 3.804], [11.097, 4.684, 5.145], [2.551, 7.829, 0.842], [8.663, 7.148, 8.066], [6.265, 7.835, 10.338], [0.221, 1.689, 4.01], [0.748, 1.279, 1.519], [1.119, 9.266, 10.368], [10.436, 5.198, 8.241], [6.824, 5.415, 2.75], [8.448, 0.238, 6.87], [4.499, 8.097, 4.069], [4.579, 4.342, 1.688], [8.246, 1.144, 9.922], [7.941, 2.282, 1.693], [1.249, 5.412, 10.594], [2.183, 1.766, 8.11], [3.764, 5.856, 10.098], [8.594, 5.2, 5.19], [11.009, 7.686, 1.048], [3.308, 9.8, 7.355], [8.192, 8.562, 2.021], [2.886, 0.494, 0.101], [0.531, 10.048, 4.5], [6.222, 0.738, 5.636], [9.48, 6.543, 10.422], [6.137, 9.936, 3.72], [10.092, 3.519, 0.052], [1.261, 4.946, 2.305], [7.986, 4.754, 8.995], [2.976, 2.015, 3.133], [9.695, 4.283, 2.872], [9.367, 9.573, 9.623], [4.462, 2.726, 7.379], [1.72, 7.013, 8.579], [9.34, 0.014, 2.847], [4.832, 7.686, 7.897], [4.231, 9.841, 9.668], [2.198, 2.951, 0.053], [0.469, 10.171, 7.799], [5.619, 3.587, 5.18], [5.697, 1.705, 2.951], [6.577, 5.024, 0.098], [4.001, 10.019, 2.174], [5.142, 6.88, 1.538], [10.391, 2.364, 7.924], [6.537, 10.28, 0.374]], "Si": [[5.77, 3.574, 6.834], [2.841, 3.052, 7.416], [4.608, 9.266, 8.174], [7.541, 1.512, 6.223], [9.887, 5.226, 4.176], [2.321, 5.727, 9.351], [5.819, 5.386, 1.464], [4.484, 9.669, 3.668], [1.137, 8.632, 0.688], [1.582, 1.453, 0.176], [9.131, 5.888, 8.982]], "Y": [[9.902, 0.373, 8.797], [4.714, 6.758, 5.945], [8.166, 8.48, 10.989], [9.037, 7.378, 5.904], [2.192, 10.896, 9.084], [10.691, 5.447, 0.98], [0.489, 3.318, 9.438], [1.799, 0.062, 3.082], [2.855, 5.647, 1.066], [9.134, 3.714, 6.905], [6.679, 7.631, 3.246], [10.197, 8.962, 2.931], [7.811, 3.1, 10.75], [4.4, 1.7, 4.774], [10.045, 2.084, 2.151], [4.264, 2.174, 1.168], [1.452, 3.423, 3.908], [10.965, 8.293, 8.845], [5.867, 6.041, 9.313], [7.241, 3.362, 3.594], [7.19, 0.141, 2.196], [6.312, 0.298, 9.709], [6.97, 9.867, 5.893], [1.639, 9.062, 6.089], [1.117, 5.81, 6.699], [10.0, 0.31, 5.029], [4.612, 8.814, 0.388]]}}, "structure_relaxed_by_dft": {"cubic_cell_side_angstrom": 11.147, "positions_angstrom": {"N": [[8.565, 2.154, 5.023], [7.114, 2.685, 7.345], [2.274, 4.436, 8.241]], "O": [[3.559, 10.606, 4.633], [2.507, 3.34, 5.807], [0.545, 1.099, 10.124], [0.842, 9.795, 1.758], [5.736, 2.058, 10.759], [11.103, 7.625, 6.559], [5.55, 5.082, 7.288], [8.942, 9.334, 4.995], [5.956, 10.042, 7.839], [6.791, 7.597, 5.461], [2.607, 6.957, 5.731], [9.935, 6.781, 3.754], [11.044, 4.666, 5.112], [2.53, 7.853, 0.871], [8.697, 7.149, 8.043], [6.247, 7.832, 10.305], [0.253, 1.653, 4.044], [0.805, 1.416, 1.565], [1.11, 9.227, 10.291], [10.431, 5.182, 8.237], [6.816, 5.404, 2.75], [8.436, 0.221, 6.88], [4.502, 8.068, 4.084], [4.544, 4.348, 1.713], [8.23, 1.127, 9.927], [7.921, 2.26, 1.685], [1.232, 5.438, 10.578], [2.16, 1.756, 8.079], [3.752, 5.91, 10.106], [8.536, 5.155, 5.162], [10.977, 7.682, 1.043], [3.276, 9.761, 7.335], [8.157, 8.595, 2.01], [2.881, 0.492, 0.135], [0.55, 9.98, 4.446], [6.223, 0.722, 5.626], [9.413, 6.522, 10.425], [6.129, 9.913, 3.724], [10.06, 3.531, 0.025], [1.239, 4.949, 2.31], [7.959, 4.745, 8.954], [3.0, 2.005, 3.152], [9.64, 4.246, 2.849], [9.354, 9.547, 9.585], [4.441, 2.671, 7.312], [1.716, 7.005, 8.526], [9.34, 0.007, 2.862], [4.822, 7.656, 7.86], [4.194, 9.815, 9.644], [2.228, 2.972, 0.002], [0.442, 10.163, 7.72], [5.614, 3.584, 5.167], [5.693, 1.688, 2.957], [6.541, 4.996, 0.1], [3.976, 10.004, 2.188], [5.137, 6.883, 1.547], [10.374, 2.358, 7.909], [6.495, 10.269, 0.373]], "Si": [[5.764, 3.543, 6.823], [2.828, 3.054, 7.411], [4.579, 9.232, 8.153], [7.542, 1.494, 6.213], [9.831, 5.201, 4.144], [2.317, 5.743, 9.341], [5.797, 5.378, 1.473], [4.476, 9.641, 3.675], [1.114, 8.642, 0.659], [1.599, 1.484, 0.183], [9.114, 5.873, 8.97]], "Y": [[9.883, 0.376, 8.787], [4.725, 6.689, 5.92], [8.141, 8.486, 10.958], [9.029, 7.341, 5.879], [2.165, 10.868, 9.049], [10.644, 5.447, 0.982], [0.483, 3.332, 9.441], [1.822, 0.052, 3.049], [2.834, 5.673, 1.089], [9.127, 3.707, 6.881], [6.69, 7.618, 3.248], [10.18, 8.962, 2.915], [7.803, 3.095, 10.719], [4.403, 1.68, 4.787], [10.015, 2.048, 2.187], [4.274, 2.168, 1.181], [1.462, 3.405, 3.88], [10.934, 8.268, 8.762], [5.848, 6.025, 9.306], [7.233, 3.345, 3.588], [7.188, 0.126, 2.198], [6.288, 0.306, 9.681], [6.959, 9.824, 5.897], [1.66, 8.996, 6.033], [1.146, 5.743, 6.66], [10.039, 0.282, 5.086], [4.596, 8.807, 0.39]]}}, "run_times": ["melt and quench on the learned potential PET-MAD-S 1.6 (with VASP's single points, to correct its pressure), 6 runs (99 atoms): 5,927 to 10,816 s each on 4 vCPUs (AMD EPYC).", "r²SCAN+rVV10 relaxation in VASP, 6 runs (99 atoms): 338 to 699 s each on 16 vCPUs (AMD EPYC, Intel Xeon).", "r²SCAN response to a field in VASP, 4 runs (99 atoms): 802 to 1,800 s each on 16 vCPUs (AMD EPYC).", "r²SCAN+rVV10 force constants in VASP, 4 runs (99 atoms): 264 to 670 s each on 16 vCPUs (AMD EPYC).", "r²SCAN+rVV10 elastic constants in VASP, 6 runs (99 atoms): 680 to 1,207 s each on 16 vCPUs (AMD EPYC, Intel Xeon).", "HSE06 levels in VASP, 4 runs (99 atoms): 138 to 338 s each on 16 vCPUs (AMD EPYC).", "r²SCAN optical spectrum in VASP, 4 runs (99 atoms): 454 to 1,057 s each on 16 vCPUs (AMD EPYC, Intel Xeon)."]}